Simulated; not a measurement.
{"formula": "MgB9N", "space_group": "R-3m", "property": "point defect", "of": {"defect": "C on N's site"}, "method": {"name": "HSE06 supercell at one k-point, with the atoms held where r²SCAN left them after a search in PBEsol, and corrected for its size", "program": "VASP 6.6.1, with our DFT code for the band gap and the permittivities, our DFT code for the step to the valence-band top, and pydefect 0.10.1 for the correction", "known_error": "Only two deep acceptors' levels were checked, which were 0.06 and 0.13 eV deeper than measured. Any check of this hybrid's levels against measurement, here or in the notes, used r²SCAN's step from the supercell's highest filled level to the valence-band top. None was repeated with the hybrid's own step, which is used here. That step is calculated in our DFT code, and is taken to be the same in VASP."}, "notes": ["Charges from +1 to −1 were calculated, in a supercell of 88 atoms whose images lie 9.2 Å apart. There, at one mean-value k-point, away from Γ, VASP relaxed seven defect structures with PBEsol, and then, with r²SCAN, the best at each charge that the defect held. A relaxation stops, often at its first step in the second functional, once it is predicted to gain under 4 meV more in the first or 8 meV in the second, and that gain is counted. One that runs out of steps may have up to 50 meV left. The size correction (after Kumagai and Oba) uses a static permittivity of 9.3 to 17.5 by axis.", "Only the nearest neighbours are listed, so longer bonds may be left out.", "The remaining notes are on the crystal's structure and ground state.", "The gap in r²SCAN is typically 20 to 30% too narrow, by our tests."], "values": {"host_band_gap_eV": 2.37, "stable_charges": [1, 0, -1], "transition_levels": [{"charges": "+1/0", "above_valence_band_eV": 0.18, "below_conduction_band_eV": 2.19}, {"charges": "0/-1", "above_valence_band_eV": 1.49, "below_conduction_band_eV": 0.88}]}, "structure": {"cell": {"a": 5.478, "c": 19.987}, "sites": [["Mg", "6c", 0, 0, 0.1959], ["B", "18h", 0.1059, 0.8941, 0.5362], ["B", "18h", 0.1078, 0.8922, 0.0676], ["B", "18h", 0.1562, 0.8438, 0.6827], ["N", "6c", 0, 0, 0.3004]], "relaxed_in": "r²SCAN", "starting_structure": "a measured one from the Crystallography Open Database"}, "ground_state": {"method": "r²SCAN", "program": "our DFT code", "energy_above_hull_meV_per_atom": 0, "magnetic_order": "none"}, "notes_on_the_results": {"notes": ["VASP then ran HSE06 on four of the defect's structures and on the perfect cell, with the atoms held. Those are the states that were stable in r²SCAN or might become so, and the hybrid hasn't tested any other charge. The valence-band top is the perfect cell's highest level, moved by HSE06's own step from its k-point to the true top, and the gap of 2.4 eV is HSE06's by our DFT code. The step from the perfect cell's highest filled level to the valence-band top is 0.56 eV, by two HSE06 runs in our DFT code on r²SCAN's structures: the perfect supercell at its one k-point, and the crystal's own cell on a k-mesh. Having only one k-point shifts that level, usually downwards through the exact exchange, and counting the step from it cancels that error.", "As the Fermi level rises through the gap, the defect's charge goes from +1 to 0, then −1. (+1/0) lies 0.18 eV above the valence-band top and 2.19 eV below the conduction-band bottom. (0/−1) lies 1.49 eV above the valence-band top and 0.88 eV below the conduction-band bottom.", "Counting from the valence-band top, the study from r²SCAN's energies, in the same gap, has (+1/0) at 0.32 eV; (0/−1) at 1.64 eV.", "At a charge of −1, it has 3 B at 1.54 Å, where N had 3 B at 1.52 Å. At a charge of 0, with one unpaired electron and 47% of the atoms' spin on one C, it has 3 B at 1.54 Å, where N had 3 B at 1.52 Å. At a charge of +1, it has 3 B at 1.53 Å, where N had 3 B at 1.52 Å."]}, "run_times": {"this_property": ["Our DFT code, r²SCAN single point (22 atoms, 108 k-points): 7 s on 4 vCPUs (Intel Xeon 6975P-C).", "Our DFT code, HSE06 single point with band energies (22 atoms, 108 k-points, bands at 3 k-points): 1.8 min on 16 vCPUs (Intel Xeon).", "Our DFT code, r²SCAN single point with band energies (22 atoms, 128 k-points, bands at 4 k-points): 5 s on 4 vCPUs (Intel Xeon 6975P-C).", "Our DFT code, r²SCAN DFPT Γ-point phonons, permittivity and Born charges with their ground state (22 atoms, 108 k-points, 108-point k-mesh for the density and further k-points of its own for the field's response): 21 s on 16 vCPUs (AMD EPYC).", "pydefect, finite-size charge corrections, 34 runs: 2 to 4 s each on 4 vCPUs (AMD EPYC), summing to 94 s.", "Our DFT code, HSE06 single point of the perfect supercell for the step to the valence-band top (88 atoms, 1 k-point): 27 s on 16 vCPUs (Intel Xeon).", "Our DFT code, HSE06 single point with band edges for the step to the valence-band top (22 atoms, 144 k-points): 37 s on 16 vCPUs (Intel Xeon).", "Its runs, timed or not, include those on the perfect crystal, and the semilocal search for the defect's structures."]}}